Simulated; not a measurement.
{"formula": "AcAlI", "space_group": "P-3m1", "property": "relaxed structure and formation energy", "method": {"name": "r²SCAN+rVV10", "program": "dft", "known_error": "On layered crystals in our tests, it missed measured formation enthalpies by 0.08 eV per atom and volumes by 1.9% on average."}, "notes": ["A learned potential took the relaxation's first steps, and DFT finished it. No distortion of lower symmetry was looked for, except any that an order of spins or orbitals brings, so the crystal may be unstable against one.", "The values with spin–orbit coupling rest on a further run, with no atom moved and the spins started along c. All the others leave it out.", "The hull is built from a list of measured and predicted phases of these elements, in the same method. Most of those were relaxed by a learned potential and then loosely by DFT, which in a few left the potential's cell as it was.", "The states at the Fermi level are averaged over about 0.1 eV.", "The formation energy is relative to fcc Al, fcc Ac and solid I₂.", "Actinium has no stable isotope, so this crystal is radioactive.", "Without a U, r²SCAN+rVV10 can turn an insulating oxide or halide with moments into a metal."], "caution": "Some of these results are doubtful; see the notes after them.", "values": {"formation_energy_eV_per_atom": -1.106, "energy_above_hull_meV_per_atom": 0, "cohesive_energy_eV_per_atom": 4.12, "band_gap_eV": 0.0, "states_at_fermi_level_per_eV_per_atom": 0.31, "unenhanced_sommerfeld_coefficient_mJ_per_K2_per_mol_of_atoms": 0.72, "density_g_per_cm3": 5.85, "volume_Å3_per_atom": 36.01, "magnetic_order": "ferromagnetic", "kind_of_order_is_decided_in_this_method": false, "net_moment_μB_per_formula_unit": 0.25, "formation_energy_with_spin_orbit_eV_per_atom": -1.097, "band_gap_with_spin_orbit_eV": 0.0, "states_at_fermi_level_with_spin_orbit_per_eV_per_atom": 0.31, "dimensions_of_bonding": 2, "is_polar": false, "nearest_neighbours_Å": {"Al–Al": 2.61, "Al–Ac": 3.38, "Ac–I": 3.4}, "neighbours": {"Al": "3 Al at 2.61 Å and 6 Ac (3 at 3.38 and 3 at 3.55 Å)", "Ac": "6 Al (3 at 3.38 and 3 at 3.55 Å) and 3 I at 3.40 Å", "I": "3 Ac at 3.40 Å [IAc₃ trigonal pyramid]"}, "lowest_mixture_of_other_formulas": [{"formula": "Ac4Al5I2", "space_group": "Cmmm", "share_of_atoms": 0.733, "formation_energy_eV_per_atom": -0.825, "structure_is_by_analogy": true}, {"formula": "AcI3", "space_group": "P6_3/m", "share_of_atoms": 0.267, "formation_energy_eV_per_atom": -1.845, "structure_is_by_analogy": true}], "energy_above_that_mixture_meV_per_atom": -9}, "structure": {"cell": {"a": 4.508, "c": 12.28}, "sites": [["Al", "2d", "1/3", "2/3", 0.0103], ["Ac", "2c", 0, 0, 0.1865], ["I", "2d", "1/3", "2/3", 0.6356]], "relaxed_in": "r²SCAN+rVV10", "before_relaxation": {"source": "a calculated one, made by putting other elements into a structure from the Materials Project or the Crystallography Open Database and relaxing it with the learned potential PET-OMat", "space_group": "P-3m1", "cell": {"a": 4.524, "c": 13.262}, "sites": [["Al", "2d", "1/3", "2/3", 0.0142], ["Ac", "2c", 0, 0, 0.1732], ["I", "2d", "1/3", "2/3", 0.6613]]}}, "notes_on_the_results": {"notes": ["Through its 3 I, Ac shares corners with 6 Ac (Ac–I–Ac 83°). That count leaves out Al.", "The strongest bonds, judged by their lengths, form layers, and the shortest contact between those is I–I at 4.23 Å.", "No other structure of this formula was found to lie lower.", "The magnetic order is undecided, since a rougher run with opposed spins, which are slight within the atomic spheres, ended near or below parallel spins and wasn't followed up. DFT often gives a metal weak moments that the real one lacks, so this one's may not be real."]}, "run_times": {"relaxation_and_ground_state": ["r²SCAN+rVV10 single point, 10 runs: from 9 s (6 atoms, 192 k-points, light settings) to 4.3 min (12 atoms, 128 k-points, spin-polarised, light settings) on 4 vCPUs, summing to 17 min.", "r²SCAN+rVV10 relaxation, 4 runs (6 atoms): from 3.5 min (484 k-points, 6 steps) to 7.7 min (192 k-points, spin-polarised, 10 steps) on 4 vCPUs (Intel Xeon), summing to 21 min.", "r²SCAN+rVV10 single point with band energies (6 atoms, 484 k-points, bands at 139 k-points, spin-polarised): 4.0 min on 4 vCPUs (Intel Xeon Platinum 8259CL).", "r²SCAN+rVV10 single point with density of states (6 atoms, 144 k-points, 1,152-point k-mesh for the density of states, spin-polarised): 1.8 min on 4 vCPUs (Intel Xeon 6975P-C).", "r²SCAN+rVV10+SOC single point with density of states (6 atoms, 144 k-points, 1,152-point k-mesh for the density of states): 30 min on 4 vCPUs (AMD EPYC 7R43).", "Together these used 4.9 vCPU-hours."]}}